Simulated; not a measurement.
{"formula": "CF4", "space_group": "C2/c", "property": "Bader charges", "method": {"name": "r²SCAN+rVV10, with Bader's analysis of the density", "program": "our DFT code", "known_error": "In our tests on over 100 crystals, our DFT code's and VASP's mean charges of an element differed by 0.01 e in the median, and by about 0.3 e at most, in perchlorates, where our DFT code's match a calculation with all the electrons."}, "notes": ["A Bader charge is not an oxidation state: in a salt it's usually smaller, and in an alloy it also counts how the atoms share the space.", "Our own script averages the atoms' charges, and gives any maximum of the density on a bond between two like atoms of a non-metal or metalloid to those atoms.", "The remaining notes are on the crystal's structure and ground state.", "In a crystal of molecules, the gap in r²SCAN+rVV10 was typically 35 to 45% narrower than by G₀W₀ in our tests."], "values": {"mean_charges_e": {"C": 2.66, "F": -0.67}, "mean_basin_volumes_Å3": {"C": 1.7, "F": 14.5}}, "structure": {"cell": {"a": 8.211, "b": 4.12, "c": 8.208, "beta": 121.02}, "sites": [["C", "4e", 0, 0.06, 0.25], ["F", "8f", 0.0376, 0.2458, 0.3971], ["F", "8f", 0.149, 0.1254, 0.7948]], "relaxed_in": "r²SCAN+rVV10", "starting_structure": "a calculated one from the Materials Project"}, "ground_state": {"method": "r²SCAN+rVV10", "program": "our DFT code", "energy_above_hull_meV_per_atom": 0, "magnetic_order": "none"}, "run_times": {"this_property": ["Our DFT code, r²SCAN+rVV10 single point with Bader charges (10 atoms, 324 k-points): 25 s on 4 vCPUs (Intel Xeon)."]}}